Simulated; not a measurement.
{"formula": "Ba3SiS5", "space_group": "I4/mcm", "property": "dielectric response", "method": {"name": "r²SCAN perturbation theory for the field, and r²SCAN+rVV10 finite displacements for the vibrations, at 0 K", "program": "dft", "known_error": "In our tests against measurements, in r²SCAN, electronic permittivities of main-group and closed-shell compounds were typically 4% too high (65 crystals), and static ones under 20 were 4% off (85, mostly measured at room temperature)."}, "notes": ["The indices and the reflectance, at normal incidence, hold well below the gap and above the vibrations, and the polarisability is by Clausius and Mossotti's relation. A single permittivity is a mean over directions, and the single index and the reflectance follow from the mean electronic permittivity. The principal indices are listed lowest first, and the birefringence is their spread.", "Tensors have x along a and y in the plane of a and b, and a Born tensor is that of the atom at its site's listed position, with a row for each direction of the field. An element's sites are numbered in the structure's order.", "The listed frequencies are harmonic, at Γ and transverse, with each degenerate set given once. Stability away from Γ wasn't calculated.", "The remaining notes are on the crystal's structure and ground state.", "The gap in r²SCAN+rVV10 is typically 20 to 30% too narrow, by our tests."], "values": {"static_permittivity": 14.0, "electronic_permittivity": 4.85, "ionic_permittivity": 9.13, "refractive_index": 2.2, "principal_refractive_indices": [2.197, 2.197, 2.213], "birefringence": 0.015, "reflectance_below_the_gap": 0.141, "electronic_polarisability_Å3_per_formula_unit": 32.1, "static_permittivity_tensor": [[13.3, 0, 0], [0, 13.3, 0], [0, 0, 15.3]], "electronic_permittivity_tensor": [[4.83, 0, 0], [0, 4.83, 0], [0, 0, 4.9]], "born_charges_e": [{"site": "Ba1", "mean": 2.78, "tensor": [[2.75, 0, 0], [0, 2.75, 0], [0, 0, 2.85]]}, {"site": "Ba2", "mean": 2.71, "tensor": [[2.78, 0.06, 0], [0.06, 2.78, 0], [0, 0, 2.58]]}, {"site": "Si", "mean": 2.86, "tensor": [[2.54, 0, 0], [0, 2.54, 0], [0, 0, 3.51]]}, {"site": "S1", "mean": -2.67, "tensor": [[-2.73, 0.28, 0], [-0.28, -2.73, 0], [0, 0, -2.54]]}, {"site": "S2", "mean": -2.1, "tensor": [[-2.03, -0.37, -0.42], [-0.37, -2.03, -0.42], [-0.48, -0.48, -2.24]]}], "infrared_active_frequencies_cm-1": [65, 74, 78, 112, 122, 130, 141, 194, 213, 248, 263, 527, 542], "permittivity_that_each_adds": [1.06, 1.11, 0.01, 0.36, 3.18, 1.84, 0.3, 0.57, 0.18, 0.05, 0.02, 0.26, 0.19], "other_optical_frequencies_cm-1": [49, 58, 72, 80, 81, 93, 94, 101, 102, 117, 122, 127, 150, 153, 168, 184, 192, 221, 243, 271, 426, 426, 526, 546], "highest_polar_longitudinal_frequency_cm-1": 576}, "structure": {"cell": {"a": 8.428, "c": 13.456}, "sites": [["Ba", "4a", 0, 0, 0.25], ["Ba", "8h", 0.1654, 0.6654, 0], ["Si", "4b", 0, 0.5, 0.25], ["S", "4c", 0, 0, 0], ["S", "16l", 0.1409, 0.6409, 0.3453]], "relaxed_in": "r²SCAN+rVV10", "starting_structure": "a calculated one from the Alexandria database"}, "ground_state": {"method": "r²SCAN+rVV10", "program": "dft", "energy_above_hull_meV_per_atom": 21, "magnetic_order": "none"}, "notes_on_the_results": {"notes": ["Of the 9.13 that the ions add to the mean permittivity, 3.18 comes from the vibration at 122 cm⁻¹ (kinetic energy 53% S and 41% Ba), 1.84 from that at 130 cm⁻¹ (74% S and 26% Ba) and 1.11 from that at 74 cm⁻¹ (87% Ba and 10% S). The lowest vibration that adds 0.1 or more is at 65 cm⁻¹ (90% Ba), and adds 1.06. The polar vibrations' mean frequency, weighted by what each adds and taken over inverse squares, is 104 cm⁻¹.", "The lowest optical vibration's kinetic energy is 82% Ba and 15% S, and the highest one's 63% Si and 37% S.", "The structure's symmetry forbids piezoelectricity.", "The remaining notes are on the crystal's structure and ground state.", "The crystal lies 21 meV per atom above another structure of this formula, a measured one (COD 2107161) in space group Pnma."]}, "run_times": {"this_property": ["r²SCAN+rVV10 finite-difference Γ-point phonons with their ground state (18 atoms, 32 k-points): 98 s on 16 vCPUs (Intel Xeon).", "r²SCAN DFPT permittivity and Born charges with their ground state (18 atoms, 32 k-points, further k-points of its own for the field's response): 21 s on 16 vCPUs (AMD EPYC).", "Together these used 32 vCPU-minutes."]}}